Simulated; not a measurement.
{"formula": "CrIrTe", "space_group": "Cmcm", "property": "one free layer's structure and bands, and the energy to peel it off the crystal", "method": {"name": "r²SCAN+rVV10", "program": "dft", "known_error": "Layers with moments or a Hubbard U are all but untested against measurement, and in our tests of r²SCAN+rVV10 on others its exfoliation energies lay within the wide scatter of measurements for three crystals and 35% under the one measurement for a fourth, and of gapless layers only graphene has been compared, whose work function it put 0.3 eV too low."}, "notes": ["The layer's values leave out spin–orbit coupling.", "The free layer keeps the order of spins that it has within the crystal, and no other was tried.", "r²SCAN can give a metal moments that the real one lacks, so the layer's may be false, and so may the bands that it has with them.", "The shortest contact between the crystal's layers is Te–Te.", "The layer was relaxed with about 14 Å of vacuum between its images, keeping its symmetry, and wasn't tested for distortions or unstable vibrations. Its cell is converged to about 0.3% by its stress, with any steps made between relaxations in fixed cells.", "The space group and the ground state are the bulk crystal's, as are the sizes of the errors in the later notes, though their warnings about the method hold for the layer too.", "The remaining notes are on the crystal's structure and ground state.", "r²SCAN+rVV10 can give a metal moments that are too large, or that the real one lacks, and can choose the wrong order."], "structure": {"free_layer": {"layer_group_in_its_standard_setting": "pmma", "cell": {"a": 3.767, "b": 3.876, "gamma": 90.0}, "columns": ["element", "x", "y", "height_Å", "moment_within_its_sphere_μB"], "atoms": [["Cr", 0.0, 0.75, -0.817, 2.49], ["Cr", 0.0, 0.25, 0.817, -2.49], ["Ir", 0.5, 0.25, -0.931, 0.06], ["Ir", 0.5, 0.75, 0.931, -0.06], ["Te", 0.5, 0.75, -2.76, -0.05], ["Te", 0.5, 0.25, 2.76, 0.05]], "relaxed_in": "r²SCAN+rVV10"}, "bulk_crystal": {"cell": {"a": 3.78, "b": 16.824, "c": 3.884}, "sites": [["Cr", "4c", 0, 0.0481, 0.25], ["Ir", "4c", 0, 0.4446, 0.25], ["Te", "4c", 0, 0.6632, 0.25]], "relaxed_in": "r²SCAN+rVV10", "starting_structure": "a calculated one from the Open Quantum Materials Database"}}, "values": {"exfoliation_energy_meV_per_Å2": 25.0, "exfoliation_energy_meV_per_atom": 61, "layer_band_gap_eV": 0.0, "layer_states_at_fermi_level_per_eV_per_atom": 0.37, "layer_work_function_eV": 4.79, "layer_magnetic_order": "antiferromagnetic", "layer_thickness_between_outermost_nuclei_Å": 5.52, "layer_strain_when_freed_percent": {"least": -0.4, "greatest": -0.2}, "layer_spacing_in_the_crystal_Å": 8.41, "shortest_contact_between_layers_Å": 3.98}, "ground_state": {"method": "r²SCAN+rVV10", "program": "dft", "energy_above_hull_meV_per_atom": 84, "magnetic_order": "antiferromagnetic"}, "run_times": {"this_property": ["r²SCAN+rVV10 single point, 5 runs (6 atoms, spin-polarised): from 14 s (210 k-points, cell with vacuum) to 98 s (1,680 k-points) on 16 vCPUs (AMD EPYC), summing to 4.0 min.", "r²SCAN+rVV10 relaxation in a fixed cell, 4 runs (6 atoms, 210 k-points, spin-polarised, cell with vacuum): from 19 s to 30 s (both of those: 4 steps) on 16 vCPUs (AMD EPYC), summing to 91 s.", "r²SCAN+rVV10 single point with band energies (6 atoms, 210 k-points, bands at 190 k-points, spin-polarised, cell with vacuum): 36 s on 16 vCPUs (AMD EPYC).", "Together these used 99 vCPU-minutes."]}}